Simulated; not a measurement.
{"formula": "CaY3Mn4Si4", "space_group": "P4mm", "property": "orbital make-up of the electronic states", "method": {"name": "r²SCAN, with Löwdin's projections of the states", "program": "our DFT code", "known_error": "In our tests on 61 crystals, our DFT code and VASP agreed within 0.05 eV on a centre and 1 point on a share nine times in ten, but another choice of orbitals often changes a share by 10 to 60% of itself, and typically moves a centre by 0.1 eV, or by 0.3 for an early metal's d and 0.7 for a metal's p."}, "notes": ["Our DFT code projects the states on free atoms' orbitals, made orthogonal by Löwdin's method, and our own script averages over energy, so counts and shares are approximate.", "A shell's centre is the mean energy of the middle 80% of its filled states, over all its element's atoms, and its marks are the means around their 10% and 90% points. Its count includes its share of the bonds, so a formally empty shell has one too.", "Energies are from the Fermi level, and states are counted down to −12 eV, or −17 for Y 4d and Si 3p. A shell may have gaps between its marks, so its centre is a mean and needn't be a level. Weight in a distant band can pull a mark far out, and the centre too.", "Densities of states are of both spins, and are converged to about 5%, except beside narrow peaks and in dips. Those at the Fermi level are averaged over about 0.1 eV, so beside a steep edge they take in its tail.", "The rest of the states lies in shells that aren't named, such as most elements' outer s, or in no orbital, as between the atoms. Most metals' empty p shells aren't projected on, so their neighbours' counts and shares take in part of that weight.", "The empty d shell of Ca is projected on for the shares, and not for the counts.", "The d shells of Ca and Y are wide enough to take in part of the neighbours' states, so their weight in the filled states and at the Fermi level can be too high.", "The remaining notes are on the crystal's structure and ground state.", "r²SCAN can give a metal moments that are too large, or that the real one lacks, and can choose the wrong order.", "r²SCAN's large moments on Mn made several metals' volumes over 5% too large in our tests."], "values": {"filled_shells": {"Y 4d": {"electrons_per_atom": 2.2, "centre_eV": -2.08, "lower_mark_eV": -6.3, "upper_mark_eV": -0.2}, "Mn 3d": {"electrons_per_atom": 5.6, "centre_eV": -3.21, "lower_mark_eV": -4.4, "upper_mark_eV": -1.2}, "Si 3p": {"electrons_per_atom": 3.5, "centre_eV": -2.66, "lower_mark_eV": -4.6, "upper_mark_eV": -1.0}}, "states_at_the_fermi_level_per_eV_per_atom": 0.52, "mean_states_per_eV_per_atom_in_ranges_from_the_fermi_level": {"−1.5 to 0 eV": 0.54, "−0.3 to 0 eV": 0.65, "0 to 0.3 eV": 0.49, "0 to 1.5 eV": 0.71}, "shares_at_the_fermi_level_percent": {"Y 4d": 37, "Mn 3d": 36, "Si 3p": 8, "Ca 3d": 6, "the rest": 13}, "states_at_the_fermi_level_per_eV_per_atom_of_its_element": {"Ca 3d": 0.36, "Y 4d": 0.76, "Mn 3d": 0.57, "Si 3p": 0.13}}, "structure": {"cell": {"a": 4.051, "c": 14.335}, "sites": [["Ca", "1a", 0, 0, 0], ["Y", "1a", 0, 0, 0.503], ["Y", "1b", 0.5, 0.5, 0.1612], ["Y", "1b", 0.5, 0.5, 0.6568], ["Mn", "2c", 0.5, 0, 0.331], ["Mn", "2c", 0.5, 0, 0.8283], ["Si", "1a", 0, 0, 0.2217], ["Si", "1a", 0, 0, 0.7179], ["Si", "1b", 0.5, 0.5, 0.4405], ["Si", "1b", 0.5, 0.5, 0.935]], "relaxed_in": "r²SCAN", "starting_structure": "a calculated one, made by putting other elements into a structure from the Materials Project or the Crystallography Open Database and relaxing it with the learned potential PET-OMat"}, "ground_state": {"method": "r²SCAN", "program": "our DFT code", "energy_above_hull_meV_per_atom": 22, "magnetic_order": "antiferromagnetic"}, "notes_on_the_results": {"notes": ["Within 1.5 eV of the Fermi level the density of states, per eV and atom and averaged over about 0.1 eV, is highest (1.00) at +1.05 eV. Within 1.5 eV of the Fermi level it is lowest (0.28) at −0.50 eV."]}, "run_times": {"this_property": ["Our DFT code, r²SCAN single point with density of states, 2 runs (12 atoms, 243 k-points, 1,280-point k-mesh for the density of states, spin-polarised): 1.8 to 3.7 min each on 16 vCPUs.", "Of these, the runs added for the analysis of the shells (methods run: r²SCAN) used 29 vCPU-minutes.", "Of these, the runs added for the analysis of the Fermi level (methods run: r²SCAN) used 59 vCPU-minutes.", "A calculation may also rest on runs that weren't added for it."]}}